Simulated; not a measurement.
{"property": "adsorption energy", "adsorbate": "MoOCl4", "adsorbate_name": "tetrachlorooxomolybdenum", "adsorbate_formula": "Cl4MoO", "surface": "bare TiN(100)", "series": ["Adsorption of compounds of Mo on bare TiN(100), changing the ligands", "Adsorption of MoOCl4 on the bare (100) faces of cubic nitrides and carbides, changing the compound", "Adsorption of MoOCl4 on the metals, nitrides and oxides that meet in selective deposition, changing the surface"], "definition": "The energy of the slab with one adsorbate, less those of the relaxed clean slab and the free adsorbate, so that a negative one means binding. It has no zero-point, thermal or spin–orbit term.", "method": "Plane-wave PAW DFT, with a dipole correction and Gaussian smearing of 0.2 eV, extrapolated to none. r²SCAN+rVV10 relaxed the slabs at a cutoff of 570 eV with a shifted 2×2 mesh, and their energies are single points with a Γ-centred 3×3 mesh. rev-vdW-DF2 and vdW-DF2 each relaxed the lowest structure and its references again, with no search of its own (so a looser form may be lower in it) and with the slab scaled to its own lattice, at 510 eV (570 for vdW-DF2). The free adsorbate is in a box, at Γ with 0.01 eV of smearing. The DFT code's cutoffs are the middle of a smooth edge, and its single points have its search for lower electronic states. Its runs with the adsorbate are spin-polarised, with a free moment.", "slab": "The slab was cut from the bulk crystal, with 4 atomic layers. The lowest 2 are held at the bulk's places. Its cell has 52 Ti and 52 N, and one adsorbate on one side, which is 0.86 per nm².", "search": "The learned potential PET-MAD with D3 and another learned potential proposed poses from 208 starts and 48 further moves. DFT took a few steps in 9 trials, and went on to relax 4. The search was for the whole molecule, and didn't look for its reactions, whose products may lie much lower. Starts were put in contact, so a barrier may lie between the gas and a structure here.", "known_errors": "Against 5 measured energies of small molecules on RuO₂, IrO₂ and TiN, r²SCAN+rVV10 failed our check. It missed them by 0.47 eV on average (41% of their mean), mostly binding too strongly. The other methods' errors in the energies were 31% in rev-vdW-DF2, 17% in vdW-DF2 and 36% in RPBE. None of those adsorbates had Cl or Mo. Against the RPA on its own structures, on Cu, Ru, Mo and TiN, r²SCAN+rVV10 bound molecules more strongly by 0.42 eV on average (44%, in 38 cases), and atoms and radicals by 0.45 eV (12%, in 17). rev-vdW-DF2 did so by 21% and 13%. In 70 random cases, two searches that were at least as thorough as this one differed by over 0.05 eV in five (by up to 1.2 eV, or about 50%), and in a sixth only one of them found a minimum with the molecule whole. So a lower structure is missed in a few per cent or more. In 25 cases, 1.3 to 2 times the area moved the energy by 0.02 eV on average (1%), and 0.19 at most. On ten metallic faces two more held layers moved CO's and O's energies by 0.06 eV on average (2%), and by 0.13 at most. ", "doubts": ["Some of these results are doubtful; see the notes after them."], "adsorption_energy_eV": {"r²SCAN+rVV10": -6.11, "rev-vdW-DF2": -5.09, "vdW-DF2": -4.86}, "agreement": "The 3 functionals agree on the sign. They span 1.25 eV, or 20% of r²SCAN+rVV10's value.", "in_r²SCAN+rVV10": {"geometry": {"about": "A bond here is a distance within 0.4 Å of the sum of two covalent radii, or 0.3 Å with H.", "binding": "Its O is bonded to 1 Ti of the surface; 3 of its Cl are each bonded to 1 Ti of the surface; its Mo is bonded to 1 N of the surface.", "bonds_to_the_surface": {"adsorbate O (which had bonds to 1 Mo) to surface Ti (which had 5 N among its neighbours)": {"ang": [1.75], "bond_index_ICOBI": [1.3]}, "adsorbate Cl (which had bonds to 1 Mo) to surface Ti (which had 5 N among its neighbours)": {"ang": [2.42, 2.42, 2.44], "bond_index_ICOBI": [0.48, 0.48, 0.47]}, "adsorbate Mo (which had bonds to 4 Cl and 1 O) to surface N (which had bonds to 5 Ti)": {"ang": [2.21], "bond_index_ICOBI": [0.42]}}, "height_of_its_lowest_O_over_the_outermost_N_and_Ti_ang": 2.07, "its_most_changed_bonds_free_and_adsorbed_ang": {"Mo–O": [[1.651, 2.003]], "Mo–Cl": [[2.289, 2.495], [2.289, 2.45], [2.289, 2.45], [2.289, 2.327]]}, "largest_move_in_the_slab_but_for_H_ang": {"Ti": 0.42}, "shortest_distance_to_its_periodic_images_ang": 6.05}, "parts_of_the_energy_eV": {"straining_the_slab": 1.9, "straining_the_adsorbate": 3.99, "between_its_periodic_images_without_the_slab": 0.0, "joining_the_two_in_those_shapes": -12.0}, "rVV10's_term_within_the_whole_eV": -0.68, "bader_charges_e": {"net_on_the_adsorbate's_atoms": -1.71, "at_its_closest_bonds_before_and_after": {"adsorbate O (which had bonds to 1 Mo)": [-0.65, -1.03], "adsorbate Cl (which had bonds to 1 Mo)": [-0.44, -0.62], "surface Ti (which had 5 N among its neighbours)": [1.84, 2.03], "adsorbate Mo (which had bonds to 4 Cl and 1 O)": [2.39, 1.76]}}, "dipole_of_the_free_adsorbate_debye": 0.21, "work_function_clean_and_covered_eV": [2.78, 5.24], "d_band_centre_of_the_clean_site_from_the_fermi_level_eV": {"Ti": 0.83}, "moments_muB": {"free_adsorbate": 0.0, "clean_slab": 0.0, "slab_with_the_adsorbate": 1.33, "of_which_on_the_adsorbate_by_hirshfeld": 2.01, "largest_on_an_atom_of_the_slab": {"Ti": -0.14}}, "vibrations": {"about": "Harmonic and unscaled. The slab is fixed but for atoms bonded to the adsorbate (unless 6.5 or more times as heavy as their partner), so some modes are partly the slab's. The zero-point change is with all of it fixed. The adsorbed list has only modes with over 12% of their kinetic energy on the adsorbate, so it may lack the Mo–N stretching against the surface, in which mostly the slab's lighter atom moves. Modes against the surface are rough, and those under 100 cm⁻¹ aren't listed.", "free_per_cm": [1054, 408, 406, 394, 307, 260, 259, 224, 175, 158, 157], "adsorbed_per_cm": [724, 473, 363, 329, 317, 308, 271, 271, 262, 254, 244, 243, 217, 201, 198, 195, 187, 184, 150, 135, 122, 109, 100], "change_of_zero_point_energy_on_adsorption_eV": 0.02}, "other_relaxed_structures": [{"binding": "4 of its Cl are each bonded to 1 Ti of the surface.", "closest_bonds": ["adsorbate Cl (which had bonds to 1 Mo) to surface Ti (which had 5 N among its neighbours), 2.50 Å", "adsorbate Cl (which had bonds to 1 Mo) to surface Ti (which had 5 N among its neighbours), 2.50 Å"], "spin": "Unlike the main structure, this one was calculated without spin, and wasn't tested for a magnetic state.", "energy_from_the_same_zero_eV": -5.42}], "structure": {"about": "In Å, from the slab's nearest atom, with z along the outward normal.", "cell_ang": [[10.77, 0.0, 0.0], [0.0, 10.77, 0.0], [0.0, 0.0, 27.0]], "adsorbate": ["Mo 0.42 -2.11 1.99", "O 0.03 -0.16 1.74", "Cl 2.82 -1.64 2.14", "Cl 0.91 -4.55 2.19", "Cl 0.38 -1.91 4.31", "Cl -1.98 -2.60 2.14"], "nearest_atoms_of_the_slab": ["Ti 0.00 0.00 0.00", "N 0.42 -2.13 -0.22", "Ti 2.54 -1.72 -0.25", "Ti -1.69 -2.56 -0.25", "Ti 0.85 -4.27 -0.23", "N -2.08 -0.46 -0.34", "N 2.10 0.37 -0.34", "N -0.41 2.02 -0.30", "N 4.60 -1.30 -0.34", "N -3.75 -2.97 -0.34", "N 1.26 -6.32 -0.33", "N -1.24 -4.64 -0.33", "N 2.93 -3.81 -0.33", "Ti -2.49 1.59 -0.42", "Ti 1.68 2.42 -0.43", "Ti 4.17 0.77 -0.42", "Ti -4.14 -0.89 -0.43", "Ti 4.99 -3.39 -0.43", "Ti -3.31 -5.05 -0.42", "Ti -0.82 -6.69 -0.42", "Ti 3.33 -5.87 -0.42"]}}, "as_the_other_functionals_relaxed_it": {"rev-vdW-DF2": {"lattice_longer_by_percent": 0.1, "bond_from_its_O_to_Ti_ang": 1.92}, "vdW-DF2": {"lattice_longer_by_percent": 2.5, "bond_from_its_O_to_Ti_ang": 1.78}}, "orbital_levels_from_the_vacuum_eV": {"about": "An empty level within 1.2 eV of the vacuum is left out.", "r²SCAN+rVV10": {"free_adsorbate": {"highest_filled": -7.88, "lowest_empty": -6.22}}}, "notes_on_the_results": {"doubts": ["It counts as whole, but has 1 Mo–O bond stretched by over 18%, and so has gone part of the way to a reaction."]}, "runs_below": "They are those on the slab with its adsorbate, and any that ran out of memory. The references' had like inputs, and are left out with their warnings. The first steps were stopped after six on purpose, which the DFT code can call a failure.", "run_times": ["relaxations with a learned potential, and not DFT (110 atoms): 25 s on one shared H100.", "search for poses with the learned potential PET-MAD-S 1.6.0 and D3 (110 atoms): 766 s on 16 vCPUs (AMD EPYC).", "r²SCAN+rVV10 first steps from several poses in the DFT code, 3 runs (110 atoms): 213 to 854 s each on 8 vCPUs (AMD EPYC).", "r²SCAN+rVV10 relaxation, 3 runs (110 atoms): 250 to 380 s each on 8 vCPUs (AMD EPYC, Intel Xeon).", "r²SCAN+rVV10 forces at displaced structures, for vibrations, in the DFT code (110 atoms): 5,367 s on 8 vCPUs (AMD EPYC).", "r²SCAN+rVV10 single point, 2 runs (110 atoms): 246 to 1,534 s each on 16 vCPUs (AMD EPYC, Intel Xeon).", "run in the DFT code that needed more memory, 4 runs: 272 to 521 s each on 8 vCPUs (AMD EPYC, Intel Xeon).", "r²SCAN+rVV10 relaxation (110 atoms): 268 s on 16 vCPUs (AMD EPYC).", "run in the DFT code that needed more memory: 623 s on 16 vCPUs (AMD EPYC).", "r²SCAN+rVV10 single point (110 atoms): 607 s on 32 vCPUs (AMD EPYC).", "rev-vdW-DF2 relaxation (110 atoms): 1,200 s on 8 vCPUs (AMD EPYC).", "rev-vdW-DF2 single point (110 atoms): 107 s on 16 vCPUs (AMD EPYC).", "vdW-DF2 relaxation (110 atoms): 330 s on 16 vCPUs (AMD EPYC).", "vdW-DF2 single point (110 atoms): 358 s on 32 vCPUs (AMD EPYC).", "r²SCAN+rVV10 forces at displaced structures, for vibrations, in the DFT code (110 atoms): 8,208 s on 16 vCPUs (AMD EPYC)."]}